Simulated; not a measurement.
{"formula": "Ba2In2Bi2Sb", "space_group": "C2/m", "property": "relaxed structure and formation energy", "method": {"name": "r²SCAN+rVV10", "program": "dft"}, "notes": ["A learned potential took the relaxation's first steps, and DFT finished it. No distortion of lower symmetry was looked for, except any that an order of spins or orbitals brings, so the crystal may be unstable against one.", "The values with spin–orbit coupling rest on a further run, with no atom moved. All the others leave it out.", "The hull is built from a list of measured and predicted phases of these elements, in the same method. Most of those were relaxed by a learned potential and then loosely by DFT, which in a few left the potential's cell as it was.", "Without spin–orbit coupling, which lowers free atoms of Tl, Pb, Bi and Po, the cohesive energy is too high.", "The states at the Fermi level are averaged over about 0.1 eV.", "The formation energy is relative to bcc Ba, fcc In, rhombohedral Bi and rhombohedral Sb.", "Our list of phases has no other structure of this formula, so none was compared."], "values": {"formation_energy_eV_per_atom": -0.645, "energy_above_hull_meV_per_atom": 122, "cohesive_energy_eV_per_atom": 3.16, "band_gap_eV": 0.0, "states_at_fermi_level_per_eV_per_atom": 0.29, "unenhanced_sommerfeld_coefficient_mJ_per_K2_per_mol_of_atoms": 0.69, "density_g_per_cm3": 7.05, "volume_Å3_per_atom": 35.12, "magnetic_order": "none", "formation_energy_with_spin_orbit_eV_per_atom": -0.65, "band_gap_with_spin_orbit_eV": 0.0, "states_at_fermi_level_with_spin_orbit_per_eV_per_atom": 0.31, "dimensions_of_bonding": 3, "is_polar": false, "nearest_neighbours_Å": {"In–Sb": 2.84, "In–Bi": 3.2, "Ba–Sb": 3.34}, "neighbours": {"Ba": "2 Sb at 3.34 Å, 5 Bi (1 at 3.56, 2 at 3.88 and 2 at 4.02 Å), 1 In at 3.60 Å and 1 Ba at 3.83 Å", "In": "1 Sb at 2.84 Å, 2 In at 3.14 Å, 2 Bi at 3.20 Å and 1 Ba at 3.60 Å", "Bi": "2 In at 3.20 Å, 2 Bi at 3.38 Å and 5 Ba (1 at 3.56, 2 at 3.88 and 2 at 4.02 Å)", "Sb": "2 In at 2.84 Å (180° apart) and 4 Ba at 3.34 Å"}, "lowest_mixture_of_other_formulas": [{"formula": "BaIn2Bi2", "space_group": "P2_1/m", "share_of_atoms": 0.417, "formation_energy_eV_per_atom": -0.538, "structure_is_by_analogy": true}, {"formula": "Ba5In4Sb6", "space_group": "Pmmn", "share_of_atoms": 0.357, "formation_energy_eV_per_atom": -0.953, "structure_is_from": "the Materials Project"}, {"formula": "Ba5In2Bi6", "space_group": "Pbam", "share_of_atoms": 0.155, "formation_energy_eV_per_atom": -0.927, "structure_is_by_analogy": true}, {"formula": "BaBi2", "space_group": "P2_1/m", "share_of_atoms": 0.071, "formation_energy_eV_per_atom": -0.817, "structure_is_by_analogy": true}], "energy_above_that_mixture_meV_per_atom": 122}, "structure": {"cell": {"a": 13.439, "b": 4.407, "c": 8.847, "beta": 110.21}, "sites": [["Ba", "4i", 0.4907, 0, 0.7114], ["In", "4i", 0.2248, 0, 0.1083], ["Bi", "4i", 0.2106, 0, 0.6127], ["Sb", "2a", 0, 0, 0]], "relaxed_in": "r²SCAN+rVV10", "before_relaxation": {"source": "a calculated one from the Alexandria database", "space_group": "C2/m", "cell": {"a": 13.61, "b": 4.499, "c": 9, "beta": 109.51}, "sites": [["Ba", "4i", 0.4897, 0, 0.7159], ["In", "4i", 0.2254, 0, 0.1124], ["Bi", "4i", 0.2105, 0, 0.6066], ["Sb", "2a", 0, 0, 0]]}}, "notes_on_the_results": {"notes": ["No moments survive from a start with parallel spins."], "on_the_method": {"known_error": "On compounds with a large volume per atom in our tests, it missed measured formation enthalpies by 0.06 eV per atom and volumes by 1.7% on average. Its competing phases and elements may have used any of our builds. Put on one zero, their energies agreed within 0.13 meV per atom in nine of ten, but about one magnetic run in fifty ended in another state."}}, "run_times": {"relaxation_and_ground_state": ["The learned potential PET-MAD, first guess at the structure, which DFT may not use (7 atoms): 10 s on 4 vCPUs (AMD EPYC).", "r²SCAN+rVV10 single point, 2 runs (7 atoms): 16 s (144 k-points, light settings) and 19 s (36 k-points, spin-polarised) on 4 vCPUs (Intel Xeon).", "r²SCAN+rVV10 single point (7 atoms, 144 k-points, spin-polarised, light settings): 12 s on 16 vCPUs (Intel Xeon).", "r²SCAN+rVV10 relaxation, 2 runs (7 atoms): 10 s (144 k-points, 8 steps) and 75 s (432 k-points, 7 steps) on 16 vCPUs.", "r²SCAN+rVV10 single point with band energies (7 atoms, 200 k-points, bands at 282 k-points): 8 s on 16 vCPUs (AMD EPYC).", "r²SCAN+rVV10 single point with density of states (7 atoms, 100 k-points, 800-point k-mesh for the density of states): 7 s on 16 vCPUs (AMD EPYC).", "r²SCAN+rVV10+SOC single point with density of states (7 atoms, 100 k-points, 800-point k-mesh for the density of states): 34 s on 16 vCPUs (Intel Xeon).", "Together these used 42 vCPU-minutes."]}}